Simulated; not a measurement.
{"formula": "K3Sb", "space_group": "Fm-3m", "property": "point defect", "of": {"defect": "Te on Sb's site"}, "method": {"name": "r²SCAN+rVV10 supercell at one k-point, searched from several starting structures in PBEsol, corrected for its size, and set against HSE06's band edges", "program": "VASP 6.6.1, with our DFT code for the band edges and the permittivity, and pydefect 0.10.1 for the correction"}, "notes": ["Charges from +1 to −1 were calculated, in a supercell of 48 atoms whose images lie 11.9 Å apart. There, at one mean-value k-point, away from Γ, VASP relaxed eleven defect structures with PBEsol, and then, with r²SCAN+rVV10, the best at each charge that the defect held. A relaxation stops, often at its first step in the second functional, once it is predicted to gain under 4 meV more in the first or 8 meV in the second, and that gain is counted. One that runs out of steps may have up to 50 meV left. The size correction (after Kumagai and Oba) uses a static permittivity of 14.3.", "Only the nearest neighbours are listed, so longer bonds may be left out.", "The remaining notes are on the crystal's structure and ground state.", "The gap in r²SCAN+rVV10 is typically 20 to 30% too narrow, by our tests.", "With spin–orbit coupling a gap in r²SCAN+rVV10 is usually too narrow, so it needn't be nearer the real one than the gap without."], "caution": "Some of these results are doubtful; see the notes after them.", "structure": {"cell": {"a": 8.382}, "sites": [["K", "4a", 0, 0, 0], ["K", "8c", 0.25, 0.25, 0.25], ["Sb", "4b", 0.5, 0.5, 0.5]], "relaxed_in": "r²SCAN+rVV10", "starting_structure": "a measured one from the Crystallography Open Database"}, "values": {"host_band_gap_eV": 1.47, "stable_charges": [1, 0], "transition_levels": [{"charges": "+1/0", "above_valence_band_eV": 1.46, "below_conduction_band_eV": 0.01, "kind": "shallow donor"}], "formation_energy_with_fermi_level_at_valence_band_top_eV": {"+1": -0.78, "0": 0.67}, "formation_energy_with_fermi_level_in_mid_gap_eV": -0.05, "growth_for_these_energies": {"favours_the_defect": "most", "chemical_potentials_from_elements_at_0_K_eV": {"Te": -3.61, "Sb": -2.2}, "in_equilibrium_with": ["elemental K", "solid K₂Te from the Materials Project"]}}, "ground_state": {"method": "r²SCAN+rVV10", "program": "our DFT code", "energy_above_hull_meV_per_atom": 0, "magnetic_order": "none"}, "notes_on_the_results": {"notes": ["Aligned by the mean electrostatic potential, HSE06's valence-band top lies 0.19 eV below r²SCAN+rVV10's, and its conduction-band bottom 0.11 eV below r²SCAN+rVV10's, whose gap is 1.39 eV with the supercell's settings. These values leave out spin–orbit coupling, which narrows the ground state's gap by 0.13 eV. Unless it is said below, a deep level stays put while those edges move, so its depth changes by that edge's shift.", "The level (+1/0) is shallow: no deeper state of its electron was found by a search that began in PBEsol, and a hydrogen-like model with a calculated band mass of 0.18 free-electron masses binds it by roughly 0.012 eV.", "At a charge of +1, it has 12 K at 3.60 to 4.37 Å, where Sb had 14 K at 3.63 to 4.19 Å (of which 2 K are now 4.44 Å away).", "At a charge of −1 at least one starting structure didn't settle, or rearranged the whole cell, and is left out. At a charge of −1 the extra electrons spread widely from each of the search's usual starting structures that settled in PBEsol, whose conduction band lies too low. So four distorted starting structures were relaxed again at a k-point where that band lies 0.58 eV higher. None gave a settled structure with those electrons localised in the gap. A DX centre isn't ruled out.", "With the Fermi level at the valence-band top, the formation energy is 3.30 eV at a charge of −1. By these runs that charge is never stable, and in a larger cell the defect may not keep it.", "With the Fermi level less than 0.78 eV above the valence-band top its energy is below zero, so it would form until it had pushed the Fermi level back.", "Another form of this crystal is 1 meV per atom lower, so this one may be unstable to a distortion that this supercell can't hold."], "on_the_method": {"known_error": "Twenty donors' levels were 0.15 eV from measured ones on average, but the seven deeper than 0.1 eV were 0.4 off and the worst 1.4; formation energies were 0.5 eV off for Schottky and Frenkel pairs, nearly all in halides, and a like calculation of neutral oxygen vacancies was 0.8 eV off."}}, "run_times": {"this_property": ["Our DFT code, r²SCAN single point, 2 runs (4 atoms): 6 s (4×4×4 k-mesh) and 6 s (7×7×7 k-mesh) on 4 vCPUs (AMD EPYC).", "Our DFT code, r²SCAN single point with band energies, 2 runs (4 atoms, 4×4×4 k-mesh): 5 s (bands at 2 k-points) and 7 s (bands at 32 k-points) on 4 vCPUs (AMD EPYC).", "Our DFT code, HSE06 single point (4 atoms, 5×5×5 k-mesh): 11 s on 16 vCPUs (AMD EPYC).", "Our DFT code, r²SCAN single point with band energies (4 atoms, 5×5×5 k-mesh, bands at 4 k-points): 5 s on 4 vCPUs (AMD EPYC).", "Our DFT code, r²SCAN DFPT Γ-point phonons, permittivity and Born charges with their ground state (4 atoms, 6×6×6 k-mesh, further k-points of its own for the field's response): 28 s on 4 vCPUs (AMD EPYC).", "pydefect, finite-size charge corrections, 10 runs: 2 s each on 4 vCPUs, summing to 20 s.", "Its runs, timed or not, include those on the perfect crystal, and any on an element, but not those behind its hull of competing phases."]}}